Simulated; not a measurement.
{"formula": "YFeIrO6", "space_group": "P-31c", "property": "electric field gradients and quadrupole couplings", "method": {"name": "r²SCAN+U (U = 2.5 eV on Fe)", "program": "dft", "known_error": "These runs use the DFT code's usual PAW data, as the ground state did."}, "notes": ["The gradients are for atoms at rest. Vzz is the tensor's principal value of largest size. A coupling is the size of eQVzz/h, for the isotope's tabulated quadrupole moment Q (Stone, IAEA, INDC(NDS)-0833, 2021).", "Spin–orbit coupling is left out, which can move the gradients at and beside Ir. In our tests it moved some heavy elements' by next to nothing, and Bi's in Bi₂Se₃ by over half.", "The gradients are those of the magnetic state, whose order, uneven filling of the orbitals or slight distortion can give a site a gradient or an asymmetry that the structure's symmetry forbids. Where it makes a site's atoms differ, the largest is given. An NQR line leaves out the hyperfine field of that order, which would split it.", "The gradient at Ir depends on how its open d shell is filled, which spin–orbit coupling, left out here, can change. In our tests on four salts of Fe with nearly degenerate d orbitals, the splittings were mostly 1.6 to 3 times too large.", "The remaining notes are on the crystal's structure and ground state.", "The magnetic orders were compared without spin–orbit coupling, which is strong on Ir, and can change which is lowest.", "r²SCAN+U can choose the wrong magnetic order, or give one to a crystal that really has none."], "caution": "The crystal's structure or ground state is in some doubt; see the notes after the results.", "values": {"sites": {"Y": {"Vzz_1e21_V_per_m2": 6.07, "asymmetry": 0.0}, "Fe": {"Vzz_1e21_V_per_m2": 1.85, "asymmetry": 0.0}, "Ir": {"Vzz_1e21_V_per_m2": 1.91, "asymmetry": 0.0, "Vzz_axis": "along c", "isotope": "191Ir", "quadrupole_coupling_size_MHz": 37.7, "highest_NQR_line_MHz": 18.9}, "O": {"Vzz_1e21_V_per_m2": 9.11, "asymmetry": 0.45, "isotope": "17O", "quadrupole_coupling_size_MHz": 5.64, "highest_NQR_line_MHz": 1.63}}}, "structure": {"cell": {"a": 5.292, "c": 8.571}, "sites": [["Y", "2c", "1/3", "2/3", 0.25], ["Fe", "2b", 0, 0, 0], ["Ir", "2d", "2/3", "1/3", 0.25], ["O", "12i", 0.0434, 0.353, 0.6228]], "relaxed_in": "r²SCAN+U (U = 2.5 eV on Fe)", "starting_structure": "a calculated one from the Alexandria database"}, "ground_state": {"method": "r²SCAN+U", "program": "dft", "energy_above_hull_meV_per_atom": 168, "magnetic_order": "ferrimagnetic"}, "notes_on_the_results": {"notes": ["By Löwdin's projections in the DFT code, Ir's d orbitals hold 6.59 electrons, and dxy + dx²−y² − (dxz + dyz)/2 − dz² is +0.01, with z along the axis of Vzz. These counts move charge from anions to cations, so they compare only between sites with like neighbours, and to about 0.03 electron. A positive imbalance makes Vzz more positive, but uneven p orbitals, which aren't counted, often outweigh it.", "The gradient at Ir is less sure than the known error says.", "The remaining notes are on the crystal's structure and ground state.", "The electrons with a U may settle in several states, and this is the lowest that a search found in this cell.", "The crystal has moments on Ir, which has no U, and in our tests on such compounds so narrow a gap in r²SCAN+U was typically a seventh of HSE06's."]}, "run_times": {"this_property": ["r²SCAN+U single point with electric field gradients (18 atoms, 192 k-points, spin-polarised): 1.8 min on 4 vCPUs (Intel Xeon).", "r²SCAN+U single point (18 atoms, 192 k-points, spin-polarised): 22 s on 16 vCPUs (AMD EPYC).", "Together these used 13 vCPU-minutes."]}}